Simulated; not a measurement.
{"formula": "CaMg14MnO16", "space_group": "P4/mmm", "property": "orbital make-up of the electronic states", "method": {"name": "r²SCAN+U (U = 1.7 eV on Mn), with Löwdin's projections of the states", "program": "our DFT code", "known_error": "In our tests on eleven compounds of Cr to Ni, VASP's U, which acts on other orbitals than our DFT code's, gave the d states 1 to 9 points more of the valence edge, in one made the lowest empty state another band's, and moved the d states' centre up by up to 0.4 eV and the anion's p down by up to 0.6 in the five where those were compared, while another choice of orbitals often changes a share by 10 to 60% of itself."}, "notes": ["Our DFT code projects the states on free atoms' orbitals, made orthogonal by Löwdin's method, and our own script averages over energy, so counts and shares are approximate.", "A shell's centre is the mean energy of the middle 80% of its filled states, over all its element's atoms, and its marks are the means around their 10% and 90% points. Its count includes its share of the bonds, so a formally empty shell has one too.", "What a shell has below the lowest energy that is counted, as in the 2s bands of N, O and F, is left out, so its count can be short.", "Energies are from the valence-band top, and states are counted down to −12 eV. A shell may have gaps between its marks, so its centre is a mean and needn't be a level. Weight in a distant band can pull a mark far out, and the centre too.", "The U lowers the filled states of the shell that it acts on and raises the empty ones, so these figures depend on its size.", "The shares of the highest filled and the lowest empty state are means over any states that are degenerate with them. Those within 0.3 eV can differ, since a flatter band nearby can outweigh that state.", "The empty d shell of Ca is projected on for the shares, and not for the counts.", "The d shell of Ca is wide enough to take in part of the neighbours' states, so its weight in the filled states can be too high.", "The remaining notes are on the crystal's structure and ground state.", "In our tests on oxides of divalent Mn or Ni, the gap in r²SCAN with a U was mostly too narrow, by up to 1.8 eV.", "r²SCAN+U can choose the wrong magnetic order, or give one to a crystal that really has none."], "caution": "Some of these results are doubtful; see the notes after them.", "structure": {"cell": {"a": 8.527, "c": 4.287}, "sites": [["Ca", "1a", 0, 0, 0], ["Mg", "2f", 0, 0.5, 0], ["Mg", "4j", 0.2523, 0.2523, 0], ["Mg", "4m", 0.2558, 0, 0.5], ["Mg", "4o", 0.2485, 0.5, 0.5], ["Mn", "1c", 0.5, 0.5, 0], ["O", "1b", 0, 0, 0.5], ["O", "1d", 0.5, 0.5, 0.5], ["O", "2e", 0, 0.5, 0.5], ["O", "4k", 0.2504, 0.2504, 0.5], ["O", "4l", 0.2629, 0, 0], ["O", "4n", 0.245, 0.5, 0]], "relaxed_in": "r²SCAN+U (U = 1.7 eV on Mn)", "starting_structure": "a calculated one from the Materials Project"}, "values": {"filled_shells": {"Mn 3d": {"electrons_per_atom": 5.2, "centre_eV": -2.49, "lower_mark_eV": -5.4, "upper_mark_eV": -0.1}, "O 2p": {"electrons_per_atom": 5.5, "centre_eV": -3.74, "lower_mark_eV": -5.6, "upper_mark_eV": -2.5}}, "shares_within_0.3_eV_of_the_valence_band_top_percent": {"Mn 3d": 55, "O 2p": 40, "the rest": 4}, "shares_within_0.3_eV_of_the_conduction_band_bottom_percent": {"O 2p": 3, "the rest": 96}, "shares_of_the_highest_filled_state_percent": {"Mn 3d": 54, "O 2p": 42, "the rest": 3}, "shares_of_the_lowest_empty_state_percent": {"the rest": 99}}, "ground_state": {"method": "r²SCAN+U", "program": "our DFT code", "energy_above_hull_meV_per_atom": 43, "magnetic_order": "antiferromagnetic"}, "notes_on_the_results": {"notes": ["The rest of the states lies in shells that aren't named, such as most elements' outer s, or in no orbital, as between the atoms. At the conduction-band bottom it is so large that the named shells are a poor description. Most metals' empty p shells aren't projected on, so their neighbours' counts and shares take in part of that weight."]}, "run_times": {"this_property": ["Our DFT code, r²SCAN+U single point with density of states, 2 runs (64 atoms, 3×3×3 k-mesh, 7×7×7 k-mesh for the density of states, spin-polarised): 95 s to 1.8 min each on 16 vCPUs (AMD EPYC).", "Of these, the runs added for the analysis of the shells (methods run: r²SCAN+U) used 25 vCPU-minutes.", "Of these, the runs added for the analysis of the band edges (methods run: r²SCAN+U) used 28 vCPU-minutes.", "A calculation may also rest on runs that weren't added for it."]}}